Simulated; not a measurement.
{"property": "core-level binding energies and their shifts (XPS)", "surface": "amorphous HfO₂ with 6.7 F per nm²", "species": "Hacac (acetylacetone (enol)), adsorbed whole. 2 of its O are each bonded to 1 Hf of the surface.", "structure_from": "r²SCAN+rVV10 in our DFT code relaxed it, after a search with a learned potential. It's the lowest structure found in which the adsorbate stays whole, and its reactions, which may lead lower, weren't searched for. In that functional it lies at -1.71 eV from the clean slab and the free adsorbate.", "series": ["Core levels after adsorption of Hacac on amorphous HfO₂, changing how the surface is ended"], "slab": "The slab was cut from a glass that the learned potential PET-MAD-S 1.6 quenched from the melt, and that r²SCAN+rVV10 relaxed to zero stress. Its lower part is held, and carries three split water molecules. That potential placed the water, and annealed the slab, and r²SCAN+rVV10 then chose among several forms. The top's F atoms took the places of the hydroxyls from four split water molecules. Here its cell has 57 O, 28 Hf, 8 F, 14 H and 5 C in all, on 1.19 nm², which makes 0.84 of the added species per nm². This is one patch of 1.2 nm² of one glass, whose sites differ from each other and from other patches'. The clean face is metastable, as a rearranged form of a slab of 97 atoms lies about 0.3 eV lower in r²SCAN+rVV10.", "definition": "A binding energy is the energy that takes one electron out of that atom's core shell, with the other electrons relaxed and the nuclei held, as in the main line of an X-ray photoelectron spectrum (XPS). It counts from the clean face's vacuum level, with the substrate's own lines held where they are on the clean face, as spectra are aligned in practice. A measured spectrum counts from the sample's Fermi level, and so lies several eV lower, so it's the distances between the lines here, the substrate's included, that compare with one. A shift is this line less the other, so that a positive one is a higher binding energy. Its initial-state part is the change in the depth of the shell's Kohn–Sham level without a hole, and its final-state part is the rest, which is negative where the hole is better screened. Satellites, multiplets and vibrations are left out.", "method": "Plane-wave PAW DFT in VASP 6.6.1, in r²SCAN, HSE06 and PBEsol, all on that one structure, with a cutoff of 450 eV, real-space projectors, Gaussian smearing of 0.05 eV, the Γ point, and the Coulomb kernel cut off across the vacuum. The PAW files are O, Hf_sv_GW, F, H and C. Each energy is the difference of two self-consistent total energies, with and without the hole (ΔSCF). The hole is spherical and has no spin, and the rest of the core is frozen. The runs have no spin. The electron leaves the slab. Our own classical correction turns the thin slab, with a hole in every cell, into a thick solid with one hole. It treats the hole as a charge in a layered dielectric (after Komsa and Pasquarello, Phys. Rev. Lett. 110, 095505, 2013), whose permittivity is the slab's own answer to a field in r²SCAN. With a hole the bands' fillings are held, with few or no empty bands, so VASP's warnings of too few bands and of their order are expected. The energy is minimised until a step gains under 3 meV, or for at most 16 steps (twice, if those still gain over 30), in PBEsol from the ground state's orbitals, and then in each other functional from the last one's. That aims at the state which grows out of the ground state, though where the hole pulls an empty level down, electrons can drift into it. Charges are Bader's, from critic2, and count the hole's own. They're only a rough guide to a shift, since a hole makes its atom's basin swell, and the border between two atoms of one element moves easily. So a species' gain of Bader electrons overstates what the hole draws from the slab, most of all where its atom is bonded to the surface. A bond here is a distance within about 0.4 Å of the sum of two covalent radii.", "scale": "The calculation gives only differences, so each functional is made to match one measured line of each element, which no shift depends on: O 1s at 539.9 eV in H2O gas (as given by Ozaki et al., 2016); C 1s at 290.84 eV in CH4 gas (as given by Wang and Chong, 2025); Hf 4f7/2 at 14.2 eV from the Fermi level in hafnium (as given by the X-Ray Data Booklet), with HSE06 made to match r²SCAN on HfCl4 gas instead. ", "known_errors": "Our lab check was on OH, water and small molecules on oxides, half of them on TiO₂. r²SCAN missed 14 measured shifts between two lines of one element in one sample by 0.30 eV on average, or 11% of their mean size (HSE06 by 0.31 eV and PBEsol by 0.29 eV), and by 1.1 at most, and had the right sign in 14 of the 14 of 0.2 eV or more. It missed 4 distances between lines of unlike elements by 0.34 eV on average, or 0.16% (HSE06 by 0.26 eV and PBEsol by 0.53 eV), and by 0.5 at most. That met our own marks. It had no case like this one, with such a species on this sort of substrate, so these values' errors may be larger. A transition metal's own line in a compound is less sure: r²SCAN missed 6 measured shifts of Ti, Cr, Fe and Co between gases by 0.45 eV on average, or 18% (HSE06 by 0.30 eV). The scale of Hf is set in a metallic crystal, and carries over to other materials less well. On such scales r²SCAN's binding energies of gases were off from measurements by -0.1 to +0.1 eV for Sn, -1.2 to -0.3 eV for Ti, -1.1 to -0.3 eV for Cr, +0.3 to +0.4 eV for Fe and +0.2 to +0.9 eV for Co (at most 0.3%), and no other element was tested. A distance between such a line and another element's has that error too, and shifts between like compounds should be surer. On the molecules by which we chose the PAW files, r²SCAN's shifts differed on average from those of all-electron PySCF, whose whole core relaxes, by 0.03 eV for O (2%; 8 molecules; 0.05 eV in the final-state part alone), 0.05 eV for C (1%; 10 molecules; 0.03 eV in the final-state part alone) and 0.04 eV for Hf (2%; 3 molecules; 0.25 eV in the final-state part alone). In tests on a few insulators and semiconductors, a line moved by 0.03 eV on average and 0.16 at most with the holes twice as far apart, at the same coverage (21 holes, in PBEsol); by 0.03 eV on average and 0.10 at most with a thicker slab (9 holes, in PBEsol); by 0.01 eV on average and 0.08 at most with a finer k-mesh (15 holes, in PBEsol); by 0.03 eV on average and 0.13 at most with a cutoff of 600 eV and exact projectors (9 holes, in r²SCAN). Between our thin slabs of one compound, the distance of the substrate's own lines from each other varies by up to about 0.4 eV (0.7 in SrTiO₃). No shift of a surface species from a free molecule was checked against measurements, and such a one also has the error of the face's vacuum level. The lines are for this coverage, and include the field of the species in the other cells. In three PBEsol tests outside metals, a quarter of the coverage moved a line by 0.14 to 0.37 eV, or 14 to 27% of the species' change to the vacuum level. A line also depends on its structure: bonds 0.02 Å shorter moved one molecule's Hf 4f by 0.22 eV.", "substrate": {"about": "Its own lines are of a hole on one atom near the clean slab's middle, which is only 7 Å under its outermost atoms, moved by their initial-state shifts to the mean of that element's atoms there.", "binding_energy_eV": {"Hf 4f7/2": {"r²SCAN": 21.88, "HSE06": 21.89, "PBEsol": 21.55}, "O 1s": {"r²SCAN": 535.63, "HSE06": 535.63, "PBEsol": 535.78}}, "standard_deviation_of_those_atoms'_levels_in_r²SCAN_eV": {"Hf": 0.26, "O": 0.31}, "electronic_permittivity_in_the_slab's_middle_in_r²SCAN": 4.3, "change_of_the_vacuum_level_from_the_clean_face's_in_r²SCAN_eV": -1.2}, "lines": [{"line": "O 1s", "atom": "O1", "which_is": "O in Hacac, bonded to H and C, and to Hf of the surface", "atoms_like_it_with_itself": 1, "bond_lengths_ang": {"H": [1.0], "C": [1.33], "surface Hf": [2.8]}, "hydrogen_bonds": ["donated to O, 1.66 Å from the H"], "height_over_the_clean_face's_outermost_heavy_atom_ang": -1.6, "binding_energy_eV": {"r²SCAN": 539.91, "HSE06": 539.93, "PBEsol": 539.82}, "shifts": [{"from": "the substrate's own line", "eV": {"r²SCAN": 4.28, "HSE06": 4.3, "PBEsol": 4.04}, "initial-state_part_in_r²SCAN_eV": 3.05, "final-state_part_in_r²SCAN_eV": 1.23}, {"from": "free Hacac's O bonded to H and C", "eV": {"r²SCAN": 1.22, "HSE06": 1.27, "PBEsol": 1.1}, "initial-state_part_in_r²SCAN_eV": 2.44, "final-state_part_in_r²SCAN_eV": -1.22}], "in_r²SCAN": {"bader_charge_without_and_with_the_hole_e": [-1.24, -0.78], "species'_gain_of_bader_electrons_with_the_hole": 0.11, "correction_for_the_hole's_images_already_included_eV": 2.73}}, {"line": "C 1s", "atom": "C2", "which_is": "C in Hacac, bonded to O and 2 C", "atoms_like_it_with_itself": 2, "bond_lengths_ang": {"O": [1.33], "C": [1.38, 1.48]}, "height_over_the_clean_face's_outermost_heavy_atom_ang": -0.5, "rerun": "So r²SCAN and HSE06 were run again from r²SCAN's own ground state, which stops sooner, with less of that transfer, and those are the values here. Where a transfer is real, the first value may be the better one. PBEsol's correction for the images takes the new dipole too. At first r²SCAN gave 293.34 eV.", "doubt": "Its energy was slow to settle, probably as electrons drifted into a level that the hole pulls down. So every functional's value may include some or all of that transfer, and a measured line may be split, or lie higher. ", "binding_energy_eV": {"r²SCAN": 293.61, "HSE06": 293.82, "PBEsol": 293.47}, "shifts": [{"from": "free Hacac's C bonded to O and 2 C (the mean of 2 such atoms, at 292.87 eV in r²SCAN)", "eV": {"r²SCAN": 0.75, "HSE06": 0.77, "PBEsol": 0.62}, "initial-state_part_in_r²SCAN_eV": 2.11, "final-state_part_in_r²SCAN_eV": -1.36}], "in_r²SCAN": {"bader_charge_without_and_with_the_hole_e": [0.48, -0.47], "species'_gain_of_bader_electrons_with_the_hole": 0.2, "correction_for_the_hole's_images_already_included_eV": 2.77}}, {"line": "O 1s", "atom": "O3", "which_is": "O in Hacac, bonded to C, and to Hf of the surface", "atoms_like_it_with_itself": 1, "bond_lengths_ang": {"C": [1.27], "surface Hf": [2.29]}, "hydrogen_bonds": ["accepted from O, 1.66 Å from the H"], "height_over_the_clean_face's_outermost_heavy_atom_ang": -1.5, "binding_energy_eV": {"r²SCAN": 538.4, "HSE06": 538.4, "PBEsol": 538.41}, "shifts": [{"from": "the substrate's own line", "eV": {"r²SCAN": 2.77, "HSE06": 2.77, "PBEsol": 2.63}, "initial-state_part_in_r²SCAN_eV": 1.98, "final-state_part_in_r²SCAN_eV": 0.79}, {"from": "free Hacac's O bonded to C", "eV": {"r²SCAN": 1.19, "HSE06": 1.21, "PBEsol": 1.08}, "initial-state_part_in_r²SCAN_eV": 2.44, "final-state_part_in_r²SCAN_eV": -1.25}], "in_r²SCAN": {"bader_charge_without_and_with_the_hole_e": [-1.24, -0.75], "species'_gain_of_bader_electrons_with_the_hole": 0.12, "correction_for_the_hole's_images_already_included_eV": 2.73}}, {"line": "C 1s", "atom": "C4", "which_is": "C in Hacac, bonded to 3 H and C", "atoms_like_it_with_itself": 2, "bond_lengths_ang": {"H": [1.09, 1.09, 1.09], "C": [1.48]}, "height_over_the_clean_face's_outermost_heavy_atom_ang": 0.1, "binding_energy_eV": {"r²SCAN": 291.51, "HSE06": 291.56, "PBEsol": 291.4}, "shifts": [{"from": "free Hacac's C bonded to 3 H and C (the one at 291.21 eV in r²SCAN, 1.49 Å from its heavy neighbour)", "eV": {"r²SCAN": 0.3, "HSE06": 0.32, "PBEsol": 0.2}, "initial-state_part_in_r²SCAN_eV": 1.34, "final-state_part_in_r²SCAN_eV": -1.04}], "in_r²SCAN": {"bader_charge_without_and_with_the_hole_e": [0.02, -1.16], "species'_gain_of_bader_electrons_with_the_hole": 0.08, "range_of_the_like_atoms'_initial-state_shifts_from_this_one_eV": [0.0, 0.11], "correction_for_the_hole's_images_already_included_eV": 2.91}}, {"line": "C 1s", "atom": "C5", "which_is": "C in Hacac, bonded to H and 2 C", "atoms_like_it_with_itself": 1, "bond_lengths_ang": {"H": [1.08], "C": [1.38, 1.41]}, "height_over_the_clean_face's_outermost_heavy_atom_ang": 0.0, "binding_energy_eV": {"r²SCAN": 290.98, "HSE06": 291.05, "PBEsol": 290.98}, "shifts": [{"from": "free Hacac's C bonded to H and 2 C", "eV": {"r²SCAN": 0.84, "HSE06": 0.89, "PBEsol": 0.74}, "initial-state_part_in_r²SCAN_eV": 1.9, "final-state_part_in_r²SCAN_eV": -1.06}], "in_r²SCAN": {"bader_charge_without_and_with_the_hole_e": [0.1, -1.25], "species'_gain_of_bader_electrons_with_the_hole": 0.11, "correction_for_the_hole's_images_already_included_eV": 2.85}}, {"line": "Hf 4f7/2", "atom": "Hf6", "which_is": "surface Hf bonded to 6 O, and to O of the species", "atoms_like_it_with_itself": 1, "bond_lengths_ang": {"O": [2.0, 2.04, 2.04, 2.13, 2.13, 2.2], "species O": [2.8]}, "height_over_the_clean_face's_outermost_heavy_atom_ang": -4.0, "binding_energy_eV": {"r²SCAN": 21.93, "HSE06": 21.92, "PBEsol": 21.58}, "shifts": [{"from": "the substrate's own line", "eV": {"r²SCAN": 0.04, "HSE06": 0.04, "PBEsol": 0.03}, "initial-state_part_in_r²SCAN_eV": 0.0, "final-state_part_in_r²SCAN_eV": 0.04}], "in_r²SCAN": {"bader_charge_without_and_with_the_hole_e": [2.6, 2.75], "correction_for_the_hole's_images_already_included_eV": 2.36}}, {"line": "Hf 4f7/2", "atom": "Hf7", "which_is": "surface Hf bonded to 5 O and F, and to O of the species", "atoms_like_it_with_itself": 1, "bond_lengths_ang": {"O": [1.99, 2.03, 2.12, 2.15, 2.57], "F": [2.11], "species O": [2.29]}, "height_over_the_clean_face's_outermost_heavy_atom_ang": -3.3, "binding_energy_eV": {"r²SCAN": 22.57, "HSE06": 22.6, "PBEsol": 22.19}, "shifts": [{"from": "the substrate's own line", "eV": {"r²SCAN": 0.69, "HSE06": 0.71, "PBEsol": 0.64}, "initial-state_part_in_r²SCAN_eV": 0.61, "final-state_part_in_r²SCAN_eV": 0.08}], "in_r²SCAN": {"bader_charge_without_and_with_the_hole_e": [2.67, 2.81], "correction_for_the_hole's_images_already_included_eV": 2.39}}], "agreement_of_the_functionals": {"shifts_whose_sign_they_agree_on": 8, "shifts_whose_sign_they_disagree_on": 0, "other_shifts_within_0.1_eV_of_zero_in_one_or_more": 1, "their_mean_span": "0.14 eV, or 10% of the shifts' mean size"}, "clean_face's_top_atoms'_binding_energies_in_r²SCAN_eV": ["Hf bonded to 5 O and F, 3.2 Å deep: 22.53", "O bonded to 3 Hf, 2.7 Å deep: 535.73", "Hf bonded to 6 O and F, 3.5 Å deep: 22.35", "Hf bonded to 5 F and O, 1.8 Å deep: 23.44", "Hf bonded to 3 O and 4 F, 2.7 Å deep: 22.87", "Hf bonded to 4 O and 2 F, 3.4 Å deep: 22.77"], "structure": {"about": "In Å, with z along the outward normal. The atoms with lines are numbered, and the rest of the species and the slab's nearest atoms follow.", "cell_ang": [[11.045, 0.0, 0.0], [-0.301, 10.819, 0.0], [0.0, 0.0, 24.0]], "atoms": ["O1 0.00 0.00 0.00", "C2 0.74 -0.36 1.04", "O3 -0.92 -2.39 0.02", "C4 1.58 0.71 1.64", "C5 0.71 -1.65 1.52", "Hf6 0.74 1.24 -2.40", "Hf7 -1.76 -3.54 -1.77", "C 0.05 -4.07 1.41", "C -0.09 -2.66 0.95", "H 0.30 -4.12 2.47", "H 0.88 -4.53 0.85", "H -0.86 -4.64 1.21", "H 1.36 -1.90 2.35", "H 1.27 1.68 1.27", "H 1.51 0.66 2.72", "H 2.62 0.56 1.37", "H -0.56 -0.79 -0.25", "O -2.57 -4.22 -3.46", "O 0.75 1.18 -4.40", "O -0.76 -2.07 -2.77", "O -1.26 0.88 -2.33", "O 2.39 1.16 -1.21", "F -3.33 -3.73 -0.38", "O 0.26 -4.19 -1.73", "O 1.44 -0.73 -2.77", "O -0.07 2.93 -1.39", "O -3.14 -1.91 -2.03", "O 1.88 2.99 -3.10", "O -1.38 -6.06 -2.10", "F 4.33 -1.21 -0.16", "F 5.64 1.38 1.57", "O 2.44 4.74 -1.17", "Hf -2.08 2.73 -1.80", "F -2.78 1.66 -0.12", "Hf 3.41 -0.58 -1.93", "Hf 1.17 -2.81 -3.06", "Hf 3.40 3.00 -1.65", "O 3.53 0.23 -3.86", "Hf -2.17 -0.67 -3.45", "Hf 1.33 2.99 -5.22", "Hf 2.00 -0.43 -5.12"]}, "run_times": ["the ground state of a slab in VASP, in PBEsol and then r²SCAN and then HSE06, with its answer to a field (112 atoms): 2,723 s on 16 vCPUs (AMD EPYC).", "a core hole of a slab in VASP, in PBEsol and then r²SCAN and then HSE06, 7 runs (112 atoms): 1,106 to 1,859 s each on 16 vCPUs (AMD EPYC, Intel Xeon).", "a core hole of a slab in VASP, in r²SCAN and then HSE06 (112 atoms): 1,062 s on 16 vCPUs (AMD EPYC)."]}